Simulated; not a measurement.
{"formula": "NaYbMnO3", "space_group": "Cmcm", "property": "relaxed structure and formation energy", "method": {"name": "r²SCAN+U (U = 1.7 eV on Mn)", "program": "our DFT code", "known_error": "On oxides and halides with a U in our tests, it missed measured formation enthalpies by 0.03 eV per atom and volumes by 1% on average."}, "notes": ["The values with spin–orbit coupling rest on a further run, with no atom moved and the spins started along c. All the others leave it out. In our tests on six compounds, our DFT code and VASP differed by 0.01 eV per atom on average in the coupling's effect on the formation energy.", "The hull is built from a list of measured and predicted phases of these elements, in the same method. Most of those were relaxed by a learned potential and then loosely by DFT, which in a few left the potential's cell as it was.", "The energies of the metals with a U, and of O₂, F₂ and Cl₂, each have a shift that is fitted to measured formation enthalpies.", "A label such as O1 counts that element's sites, in the structure's order.", "The formation energy is relative to bcc Na, fcc Yb, Mn's fitted energy and O₂'s fitted energy.", "Our list of phases has no other structure of this formula, so none was compared.", "r²SCAN binds trivalent Yb too weakly, by about 0.6 eV for each Yb atom beyond its usual error, and divalent YbCl₂ by 0.4, in our tests against measurement. It also puts Yb's filled 4f levels too high, which narrows the gap of a compound of divalent Yb or closes it.", "Its gap is called direct or indirect in the zone of the magnetic cell, which is twice as large as the crystal's primitive cell and folds its bands.", "Beside the open 4f shell of trivalent Ce, Eu or Yb, the gap in r²SCAN+U usually opens at the 4f levels, and was 4 to 8 times too narrow in our tests on five oxides.", "r²SCAN+U can choose the wrong magnetic order, or give one to a crystal that really has none."], "caution": "Some of these results are doubtful; see the notes after them.", "values": {"formation_energy_eV_per_atom": -2.354, "energy_above_hull_meV_per_atom": 231, "band_gap_eV": 0.79, "gap_is_direct": false, "least_direct_gap_eV": 0.84, "density_g_per_cm3": 5.09, "volume_Å3_per_atom": 16.25, "magnetic_order": "antiferromagnetic", "kind_of_order_is_decided_in_this_method": true, "net_moment_μB_per_formula_unit": 0.0, "formation_energy_with_spin_orbit_eV_per_atom": -2.373, "band_gap_with_spin_orbit_eV": 0.73, "dimensions_of_bonding": 2, "is_polar": false, "nearest_neighbours_Å": {"Mn–O": 1.92, "Yb–O": 2.2, "Na–O": 2.46}, "neighbours": {"Na": "4 O (2 at 2.46 and 2 at 2.53 Å) [NaO₄, all to one side, with angles of 82, 88 and 157°]", "Yb": "6 O (2 at 2.20 and 4 at 2.24 Å) [YbO₆ octahedron, angles 80 to 100°]", "Mn": "4 O (2 at 1.92 and 2 at 2.26 Å, the nearest two 176° apart) [MnO₄, with angles of 91, 99 and 176°]", "O1": "2 Yb at 2.20 Å, 2 Mn at 2.26 Å and 2 Na at 2.46 Å", "O2": "1 Mn at 1.92 Å, 2 Yb at 2.24 Å and 1 Na at 2.53 Å"}, "shortest_distances_of_other_pairs_Å": {"Yb–Mn": 3.09, "Na–Mn": 3.24, "Na–Yb": 3.38, "Na–Na": 3.44, "Yb–Yb": 3.44, "Mn–Mn": 3.44}, "lowest_mixture_of_other_formulas": [{"formula": "NaYbO2", "space_group": "R-3m", "share_of_atoms": 0.667, "formation_energy_eV_per_atom": -2.892, "structure_is_by_analogy": true}, {"formula": "MnO", "space_group": "Fm-3m", "share_of_atoms": 0.333, "formation_energy_eV_per_atom": -1.97, "structure_is_from": "the Materials Project"}], "energy_above_that_mixture_meV_per_atom": 231}, "structure": {"cell": {"a": 3.437, "b": 12.895, "c": 8.8}, "sites": [["Na", "4c", 0, 0.3522, 0.25], ["Yb", "4a", 0, 0, 0], ["Mn", "4c", 0, 0.6036, 0.25], ["O", "4c", 0, 0.9892, 0.25], ["O", "8f", 0, 0.3909, 0.5316]], "relaxed_in": "r²SCAN+U (U = 1.7 eV on Mn)", "before_relaxation": {"source": "a calculated one from the Open Quantum Materials Database", "space_group": "Cmcm", "cell": {"a": 3.48, "b": 10.259, "c": 9.483}, "sites": [["Na", "4c", 0, 0.2765, 0.25], ["Yb", "4a", 0, 0, 0], ["Mn", "4c", 0, 0.5535, 0.25], ["O", "4c", 0, 0.9611, 0.25], ["O", "8f", 0, 0.3725, 0.5752]]}}, "notes_on_the_results": {"notes": ["DFT reaches this structure both by itself and after a learned potential has taken the relaxation's first steps. No distortion of lower symmetry was looked for, except any that an order of spins or orbitals brings, so the crystal may be unstable against one.", "The crystal's relaxation moved far from the starting structure.", "Through its 4 O, Na shares edges with 4 Yb and 1 Mn, and corners with 2 Na (Na–O–Na 88°) and 4 Mn. Through its 6 O, Yb shares edges with 4 Na, 2 Yb and 4 Mn, and corners with 2 Yb (Yb–O–Yb 173°). Through its 4 O, Mn shares edges with 1 Na and 4 Yb, and corners with 4 Na and 2 Mn (Mn–O–Mn 99°).", "The strongest bonds, judged by their lengths, form layers, and the shortest contact between those is Na–Mn at 3.64 Å.", "In its magnetic order, a distortion strains the crystal by up to 0.3%, which is averaged out in the structure that is given.", "Occupations of the d shells' natural orbitals, out of 1 for each spin, with U = 1.7 eV on Mn: Mn, majority 1.00, 0.99 × 3, 0.85 and minority 0.16, 0.08 × 2, 0.06, 0.02."]}, "run_times": {"relaxation_and_ground_state": ["The learned potential PET-OMat, first guess at the structure, which DFT may not use (12 atoms): 15 s on 4 vCPUs (AMD EPYC).", "Our DFT code, r²SCAN+U single point, 10 runs (12 atoms, spin-polarised): from 64 s (120 k-points, light settings) to 2.6 min (192 k-points, light settings) on 4 vCPUs (Intel Xeon), summing to 17 min.", "Our DFT code, r²SCAN+U single point, 13 runs (spin-polarised): from 18 s (12 atoms, 120 k-points, light settings) to 3.4 min (24 atoms, 72 k-points, light settings) on 16 vCPUs (Intel Xeon), summing to 16 min.", "Our DFT code, r²SCAN+U relaxation, 6 runs (spin-polarised): from 58 s (12 atoms, 81 k-points, 2 steps) to 8.0 min (24 atoms, 60 k-points, 13 steps) on 16 vCPUs (Intel Xeon), summing to 25 min.", "Our DFT code, r²SCAN+U search for the lowest filling of the orbitals (12 atoms, 24 k-points, spin-polarised, light settings): 31 s on 4 vCPUs (Intel Xeon).", "Our DFT code, r²SCAN+U single point with band energies, 3 runs (24 atoms, spin-polarised): from 3.2 min (36 k-points, bands at 16 k-points) to 4.1 min (108 k-points, bands at 33 k-points) on 16 vCPUs (Intel Xeon), summing to 11 min.", "Our DFT code, r²SCAN+U+SOC single point with band energies, with its SCF unconverged (24 atoms, 36 k-points, bands at 16 k-points): 28 min on 16 vCPUs (Intel Xeon).", "Our DFT code, r²SCAN+U+SOC single point with band energies (24 atoms, 36 k-points, bands at 16 k-points): 32 min on 16 vCPUs (Intel Xeon).", "Together these used 31 vCPU-hours."]}}